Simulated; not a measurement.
{"series": "one dangling bond's passivants (at H106, a dangling bond on Ge, backed by two Si and one Ge) in a stack of SiO₂ on relaxed Si₀.₅Ge₀.₅(001), by the passivant", "what_changes": "the passivant", "about": "These values are gathered from the members' own records, and the series may have further members that aren't given here. A pair of members is compared in the methods that have both. The methods disagree on it if two put it in opposite orders, each by more than any stated margin, and it's otherwise too close to tell if one is within that margin. Signs are counted likewise. A percentage is null where the mean size is within the margin. Agreement between methods doesn't show that they're right.", "quantities": [{"quantity": "the energy that passivation takes up, in eV, with atoms exchanged with their elements and the Fermi level at mid-gap in Si₀.₅Ge₀.₅", "methods_and_checks": ["Plane-wave PAW DFT, with waves that fade out about a cutoff of 510 eV and end at 561, the one k-point (¼, ¼, ¼) and 0.01 eV of Gaussian smearing. The meta-GGA r²SCAN and the screened hybrid HSE06 each relaxed all the atoms, at a fixed lattice. The learned potential PET-MAD proposed the forms. Each defect is in its lowest held charge, and a group such as OH is whole unless a note says otherwise. A layer's band edges are calculated apart, in the same functional on a k-mesh, and lined up by the potential at its inner atoms. They are the bulk material's, and lack a thin layer's confinement, though a monolayer's are those of the lone sheet. A crystal's have r²SCAN's shift from spin–orbit coupling, which nothing else has, and a glass's lie in the tails of its bands. Against 10 measured activation energies of H₂'s reaction with dangling bonds and of the H's loss, with zero-point terms, HSE06 was 0.35 eV off on average (16% of their size). That missed our marks, but beat predicting no change between like cases. The others' mean misses were: HISS 0.36 eV (17%), r²SCAN 0.39 eV (18%). At the Si and Ge of a channel, its barriers counted from H₂ in the gas were on average 0.33 eV too low (21%), and its energies to free an H atom 0.48 eV too high (18%). Some of the measured barriers count from H₂ dissolved in the oxide, which could move that first error by 0.1 eV (6%) either way. Those are all in Si, SiGe, SiC or SiO₂, and no other material's, passivant's or step's energy was checked. r²SCAN's anharmonic X–H stretches were on average 2.6% from 12 measured ones, some of them on free surfaces. That failed our check, as it did no better between like cases than predicting no change. Against 10 measured levels of dangling bonds at Si and SiC under SiO₂, HSE06 was 0.58 eV off on average (28% of the gap). That failed our check, as it did no better between like cases than predicting no change. On Si its +1/0 levels were on average 0.31 eV too low (28%), and its 0/−1 levels 0.13 eV too high (12%). On SiC those of a C adatom over a second-layer C, which may not be the measured centre, were 2.01 eV too high (62%). Against 46 measured levels of main-group defects in bulk crystals, placed in the middle of such stacks' channels, HSE06 gave a value for 43, and was 0.13 eV off on average (7% of the gap). That missed our marks, but beat predicting no change between like cases. Against 24 measured levels of transition metals placed likewise, HSE06 was 0.18 eV off on average (13% of the gap). That passed our check. Against 9 measured levels in insulators, which are less surely assigned, HSE06 gave a value for 7, and was 0.54 eV off on average (8% of the insulator's calculated gap), mostly too low. That missed our marks, but beat predicting no change between like cases. Against 36 measured valence offsets at insulators, HSE06 was 0.73 eV off on average (36% of their size), mostly too low. That missed our marks, but beat predicting no change between like cases. HSE06's isotropic hyperfine couplings were a median of 22% from 9 measured ones. That missed our marks, but beat predicting no change between like cases. For SiO₂ on relaxed Si₀.₅Ge₀.₅(001), the HSE06 barrier for electrons from Si₀.₅Ge₀.₅ into amorphous SiO₂, as a mean over its interfaces, is 0.82 eV (27%) under one laboratory's measurement. "], "members": [{"member": "B in place of the Ge", "note": "At mid-gap HSE06 has the charge −1 when bare, and 0 with the passivant.", "HSE06": 0.95, "HISS": 0.84, "r²SCAN": 0.94}, {"member": "Cl", "note": "At mid-gap HSE06 has the charge −1 when bare, and 0 with the passivant. The stack was built round an H atom at this site, so a larger passivant may have less room than one that was there as the insulator grew.", "HSE06": -1.88, "HISS": -2.2, "r²SCAN": -2.0}, {"member": "F", "note": "At mid-gap HSE06 has the charge −1 when bare, and 0 with the passivant. The stack was built round an H atom at this site, so a larger passivant may have less room than one that was there as the insulator grew. In HSE06's charge −1 the passivant has left the defect's own atoms, and bonds to Si97. In HSE06's charge −2 the passivant has left the defect's own atoms, and bonds to Si97. With the passivant: In HSE06's charge −1 and −2 every held start rebonded, so that the defect left the site at which it was made, or spread into the glass. A level to a charge that stayed includes that rearrangement, which needn't be undone when the carrier returns.", "HSE06": -3.91, "HISS": -4.29, "r²SCAN": -3.96}, {"member": "H", "note": "At mid-gap HSE06 has the charge −1 when bare, and 0 with the passivant.", "HSE06": -0.84, "HISS": -1.07, "r²SCAN": -0.76}, {"member": "N in place of the Ge", "note": "At mid-gap HSE06 has the charge −1 when bare, and 0 with the passivant.", "HSE06": -0.34, "HISS": -0.47, "r²SCAN": -0.36}, {"member": "NH₂", "note": "At mid-gap HSE06 has the charge −1 when bare, and 0 with the passivant. The stack was built round an H atom at this site, so a larger passivant may have less room than one that was there as the insulator grew. In HSE06 the passivant isn't only a cap, as it also bonds to other atoms: in charge +2 and +1, Si97. Such a charge's energies aren't those of one bond. With the passivant: In HSE06's charge +2 and +1 the defect's rebonding has left Ge100 short of a bond, about 6 Å away and 1.3 Å into the Si₀.₅Ge₀.₅ from interface 1, relaxed Si₀.₅Ge₀.₅(001) under SiO₂. In charge +1 an unpaired electron is centred there. A carrier on such an atom counts as staying at the defect, but the place given and the model of the images don't follow it there. ", "HSE06": -1.46, "HISS": -1.82, "r²SCAN": -1.46}, {"member": "O", "note": "At mid-gap HSE06 has the charge −1 when bare, and 0 with the passivant. The stack was built round an H atom at this site, so a larger passivant may have less room than one that was there as the insulator grew. In HSE06 the passivant isn't only a cap, as it also bonds to other atoms: in charge +1, 0 and −1, Si97. Such a charge's energies aren't those of one bond. With the passivant: In HSE06's charge +1, 0 and −1 the defect's rebonding has left Ge100 short of a bond, about 6 Å away and 1.3 Å into the Si₀.₅Ge₀.₅ from interface 1, relaxed Si₀.₅Ge₀.₅(001) under SiO₂. In charge 0 an unpaired electron is centred there. A carrier on such an atom counts as staying at the defect, but the place given and the model of the images don't follow it there. ", "HSE06": -3.17, "HISS": -3.6, "r²SCAN": -3.32}, {"member": "OH", "note": "At mid-gap HSE06 has the charge −1 when bare, and 0 with the passivant. The stack was built round an H atom at this site, so a larger passivant may have less room than one that was there as the insulator grew. In HSE06 the passivant isn't only a cap, as it also bonds to other atoms: in charge +2 and +1, Si97. Such a charge's energies aren't those of one bond. With the passivant: In r²SCAN the search found a lower electronic state for charge +2, whose energy is given without a relaxation of its own. With the passivant: In HSE06's charge +2 and +1 the defect's rebonding has left Ge100 short of a bond, about 5 Å away and 1.3 Å into the Si₀.₅Ge₀.₅ from interface 1, relaxed Si₀.₅Ge₀.₅(001) under SiO₂. In charge +1 an unpaired electron is centred there. A carrier on such an atom counts as staying at the defect, but the place given and the model of the images don't follow it there. ", "HSE06": -3.32, "HISS": -3.7, "r²SCAN": -3.33}, {"member": "P in place of the Ge", "note": "At mid-gap HSE06 has the charge −1 when bare, and 0 with the passivant.", "HSE06": -1.01, "HISS": -1.2, "r²SCAN": -0.91}, {"member": "SH", "note": "At mid-gap HSE06 has the charge −1 when bare, and 0 with the passivant. The stack was built round an H atom at this site, so a larger passivant may have less room than one that was there as the insulator grew.", "HSE06": -0.93, "HISS": -1.3, "r²SCAN": -0.92}, {"member": "Sb in place of the Ge", "note": "At mid-gap HSE06 has the charge −1 when bare, and 0 with the passivant.", "HSE06": -0.77, "HISS": -1.0, "r²SCAN": -0.71}], "agreement": {"margin": 0.05, "all methods": {"on_each_member's_sign": {"agree": 11, "disagree": 0}, "on_each_pair's_order": {"agree": 52, "disagree": 1, "too_close_to_tell": 2}}, "HISS against HSE06": {"on_each_member's_sign": {"agree": 11, "disagree": 0}, "on_each_pair's_order": {"agree": 54, "disagree": 1}, "mean_difference": -0.285, "mean_absolute_difference_as_percent_of_the_mean_size": 16.8, "mean_absolute_difference_in_changes_between_members_as_percent_of_their_mean_size": 7.8}, "r²SCAN against HSE06": {"on_each_member's_sign": {"agree": 11, "disagree": 0}, "on_each_pair's_order": {"agree": 52, "disagree": 0, "too_close_to_tell": 3}, "mean_difference": -0.01, "mean_absolute_difference_as_percent_of_the_mean_size": 3.3, "mean_absolute_difference_in_changes_between_members_as_percent_of_their_mean_size": 5.3}}}, {"quantity": "the level 0/−1 with the passivant, in eV over the valence edge of Si₀.₅Ge₀.₅", "methods_and_checks": ["Plane-wave PAW DFT, with waves that fade out about a cutoff of 510 eV and end at 561, the one k-point (¼, ¼, ¼) and 0.01 eV of Gaussian smearing. The meta-GGA r²SCAN and the screened hybrid HSE06 each relaxed all the atoms, at a fixed lattice. The learned potential PET-MAD proposed the forms. Each defect is in its lowest held charge, and a group such as OH is whole unless a note says otherwise. A layer's band edges are calculated apart, in the same functional on a k-mesh, and lined up by the potential at its inner atoms. They are the bulk material's, and lack a thin layer's confinement, though a monolayer's are those of the lone sheet. A crystal's have r²SCAN's shift from spin–orbit coupling, which nothing else has, and a glass's lie in the tails of its bands. Against 10 measured activation energies of H₂'s reaction with dangling bonds and of the H's loss, with zero-point terms, HSE06 was 0.35 eV off on average (16% of their size). That missed our marks, but beat predicting no change between like cases. The others' mean misses were: HISS 0.36 eV (17%), r²SCAN 0.39 eV (18%). At the Si and Ge of a channel, its barriers counted from H₂ in the gas were on average 0.33 eV too low (21%), and its energies to free an H atom 0.48 eV too high (18%). Some of the measured barriers count from H₂ dissolved in the oxide, which could move that first error by 0.1 eV (6%) either way. Those are all in Si, SiGe, SiC or SiO₂, and no other material's, passivant's or step's energy was checked. r²SCAN's anharmonic X–H stretches were on average 2.6% from 12 measured ones, some of them on free surfaces. That failed our check, as it did no better between like cases than predicting no change. Against 10 measured levels of dangling bonds at Si and SiC under SiO₂, HSE06 was 0.58 eV off on average (28% of the gap). That failed our check, as it did no better between like cases than predicting no change. On Si its +1/0 levels were on average 0.31 eV too low (28%), and its 0/−1 levels 0.13 eV too high (12%). On SiC those of a C adatom over a second-layer C, which may not be the measured centre, were 2.01 eV too high (62%). Against 46 measured levels of main-group defects in bulk crystals, placed in the middle of such stacks' channels, HSE06 gave a value for 43, and was 0.13 eV off on average (7% of the gap). That missed our marks, but beat predicting no change between like cases. Against 24 measured levels of transition metals placed likewise, HSE06 was 0.18 eV off on average (13% of the gap). That passed our check. Against 9 measured levels in insulators, which are less surely assigned, HSE06 gave a value for 7, and was 0.54 eV off on average (8% of the insulator's calculated gap), mostly too low. That missed our marks, but beat predicting no change between like cases. Against 36 measured valence offsets at insulators, HSE06 was 0.73 eV off on average (36% of their size), mostly too low. That missed our marks, but beat predicting no change between like cases. HSE06's isotropic hyperfine couplings were a median of 22% from 9 measured ones. That missed our marks, but beat predicting no change between like cases. For SiO₂ on relaxed Si₀.₅Ge₀.₅(001), the HSE06 barrier for electrons from Si₀.₅Ge₀.₅ into amorphous SiO₂, as a mean over its interfaces, is 0.82 eV (27%) under one laboratory's measurement. "], "members": [{"member": "B in place of the Ge", "HSE06": 0.53, "HISS": 0.76, "TASK": 0.37}, {"member": "F", "note": "In HSE06 these two charges are never the lowest together. The stack was built round an H atom at this site, so a larger passivant may have less room than one that was there as the insulator grew. In HSE06's charge −1 the passivant has left the defect's own atoms, and bonds to Si97. In HSE06's charge −2 the passivant has left the defect's own atoms, and bonds to Si97. With the passivant: In HSE06's charge −1 and −2 every held start rebonded, so that the defect left the site at which it was made, or spread into the glass. A level to a charge that stayed includes that rearrangement, which needn't be undone when the carrier returns.", "HSE06": 1.55, "HISS": 1.83, "TASK": 1.48, "r²SCAN": 1.21}, {"member": "N in place of the Ge", "note": "In HSE06 these two charges are never the lowest together.", "HSE06": 1.1, "HISS": 1.27, "TASK": 0.82, "r²SCAN": 0.76}, {"member": "O", "note": "The stack was built round an H atom at this site, so a larger passivant may have less room than one that was there as the insulator grew. In HSE06 the passivant isn't only a cap, as it also bonds to other atoms: in charge +1, 0 and −1, Si97. Such a charge's energies aren't those of one bond. With the passivant: In HSE06's charge +1, 0 and −1 the defect's rebonding has left Ge100 short of a bond, about 6 Å away and 1.3 Å into the Si₀.₅Ge₀.₅ from interface 1, relaxed Si₀.₅Ge₀.₅(001) under SiO₂. In charge 0 an unpaired electron is centred there. A carrier on such an atom counts as staying at the defect, but the place given and the model of the images don't follow it there. ", "HSE06": 0.77, "HISS": 1.07, "TASK": 0.75, "r²SCAN": 0.55}]}, {"quantity": "the binding energy against the free atoms or radicals, in eV, with the Fermi level at mid-gap in Si₀.₅Ge₀.₅", "methods_and_checks": ["Plane-wave PAW DFT, with waves that fade out about a cutoff of 510 eV and end at 561, the one k-point (¼, ¼, ¼) and 0.01 eV of Gaussian smearing. The meta-GGA r²SCAN and the screened hybrid HSE06 each relaxed all the atoms, at a fixed lattice. The learned potential PET-MAD proposed the forms. Each defect is in its lowest held charge, and a group such as OH is whole unless a note says otherwise. A layer's band edges are calculated apart, in the same functional on a k-mesh, and lined up by the potential at its inner atoms. They are the bulk material's, and lack a thin layer's confinement, though a monolayer's are those of the lone sheet. A crystal's have r²SCAN's shift from spin–orbit coupling, which nothing else has, and a glass's lie in the tails of its bands. Against 10 measured activation energies of H₂'s reaction with dangling bonds and of the H's loss, with zero-point terms, HSE06 was 0.35 eV off on average (16% of their size). That missed our marks, but beat predicting no change between like cases. The others' mean misses were: HISS 0.36 eV (17%), r²SCAN 0.39 eV (18%). At the Si and Ge of a channel, its barriers counted from H₂ in the gas were on average 0.33 eV too low (21%), and its energies to free an H atom 0.48 eV too high (18%). Some of the measured barriers count from H₂ dissolved in the oxide, which could move that first error by 0.1 eV (6%) either way. Those are all in Si, SiGe, SiC or SiO₂, and no other material's, passivant's or step's energy was checked. r²SCAN's anharmonic X–H stretches were on average 2.6% from 12 measured ones, some of them on free surfaces. That failed our check, as it did no better between like cases than predicting no change. Against 10 measured levels of dangling bonds at Si and SiC under SiO₂, HSE06 was 0.58 eV off on average (28% of the gap). That failed our check, as it did no better between like cases than predicting no change. On Si its +1/0 levels were on average 0.31 eV too low (28%), and its 0/−1 levels 0.13 eV too high (12%). On SiC those of a C adatom over a second-layer C, which may not be the measured centre, were 2.01 eV too high (62%). Against 46 measured levels of main-group defects in bulk crystals, placed in the middle of such stacks' channels, HSE06 gave a value for 43, and was 0.13 eV off on average (7% of the gap). That missed our marks, but beat predicting no change between like cases. Against 24 measured levels of transition metals placed likewise, HSE06 was 0.18 eV off on average (13% of the gap). That passed our check. Against 9 measured levels in insulators, which are less surely assigned, HSE06 gave a value for 7, and was 0.54 eV off on average (8% of the insulator's calculated gap), mostly too low. That missed our marks, but beat predicting no change between like cases. Against 36 measured valence offsets at insulators, HSE06 was 0.73 eV off on average (36% of their size), mostly too low. That missed our marks, but beat predicting no change between like cases. HSE06's isotropic hyperfine couplings were a median of 22% from 9 measured ones. That missed our marks, but beat predicting no change between like cases. For SiO₂ on relaxed Si₀.₅Ge₀.₅(001), the HSE06 barrier for electrons from Si₀.₅Ge₀.₅ into amorphous SiO₂, as a mean over its interfaces, is 0.82 eV (27%) under one laboratory's measurement. "], "members": [{"member": "Cl", "note": "At mid-gap HSE06 has the charge −1 when bare, and 0 with the passivant. The stack was built round an H atom at this site, so a larger passivant may have less room than one that was there as the insulator grew.", "HSE06": 3.18, "HISS": 3.41, "r²SCAN": 3.29}, {"member": "F", "note": "At mid-gap HSE06 has the charge −1 when bare, and 0 with the passivant. The stack was built round an H atom at this site, so a larger passivant may have less room than one that was there as the insulator grew. In HSE06's charge −1 the passivant has left the defect's own atoms, and bonds to Si97. In HSE06's charge −2 the passivant has left the defect's own atoms, and bonds to Si97. With the passivant: In HSE06's charge −1 and −2 every held start rebonded, so that the defect left the site at which it was made, or spread into the glass. A level to a charge that stayed includes that rearrangement, which needn't be undone when the carrier returns.", "HSE06": 4.68, "HISS": 4.93, "r²SCAN": 4.81}, {"member": "H", "note": "At mid-gap HSE06 has the charge −1 when bare, and 0 with the passivant.", "HSE06": 3.1, "HISS": 3.34, "r²SCAN": 3.09}, {"member": "NH₂", "note": "At mid-gap HSE06 has the charge −1 when bare, and 0 with the passivant. The stack was built round an H atom at this site, so a larger passivant may have less room than one that was there as the insulator grew. In HSE06 the passivant isn't only a cap, as it also bonds to other atoms: in charge +2 and +1, Si97. Such a charge's energies aren't those of one bond. With the passivant: In HSE06's charge +2 and +1 the defect's rebonding has left Ge100 short of a bond, about 6 Å away and 1.3 Å into the Si₀.₅Ge₀.₅ from interface 1, relaxed Si₀.₅Ge₀.₅(001) under SiO₂. In charge +1 an unpaired electron is centred there. A carrier on such an atom counts as staying at the defect, but the place given and the model of the images don't follow it there. ", "HSE06": 2.94, "HISS": 3.17, "r²SCAN": 2.95}, {"member": "O", "note": "At mid-gap HSE06 has the charge −1 when bare, and 0 with the passivant. The stack was built round an H atom at this site, so a larger passivant may have less room than one that was there as the insulator grew. In HSE06 the passivant isn't only a cap, as it also bonds to other atoms: in charge +1, 0 and −1, Si97. Such a charge's energies aren't those of one bond. With the passivant: In HSE06's charge +1, 0 and −1 the defect's rebonding has left Ge100 short of a bond, about 6 Å away and 1.3 Å into the Si₀.₅Ge₀.₅ from interface 1, relaxed Si₀.₅Ge₀.₅(001) under SiO₂. In charge 0 an unpaired electron is centred there. A carrier on such an atom counts as staying at the defect, but the place given and the model of the images don't follow it there. ", "HSE06": 5.89, "HISS": 6.13, "r²SCAN": 6.15}, {"member": "OH", "note": "At mid-gap HSE06 has the charge −1 when bare, and 0 with the passivant. The stack was built round an H atom at this site, so a larger passivant may have less room than one that was there as the insulator grew. In HSE06 the passivant isn't only a cap, as it also bonds to other atoms: in charge +2 and +1, Si97. Such a charge's energies aren't those of one bond. With the passivant: In r²SCAN the search found a lower electronic state for charge +2, whose energy is given without a relaxation of its own. With the passivant: In HSE06's charge +2 and +1 the defect's rebonding has left Ge100 short of a bond, about 5 Å away and 1.3 Å into the Si₀.₅Ge₀.₅ from interface 1, relaxed Si₀.₅Ge₀.₅(001) under SiO₂. In charge +1 an unpaired electron is centred there. A carrier on such an atom counts as staying at the defect, but the place given and the model of the images don't follow it there. ", "HSE06": 3.71, "HISS": 3.93, "r²SCAN": 3.78}, {"member": "SH", "note": "At mid-gap HSE06 has the charge −1 when bare, and 0 with the passivant. The stack was built round an H atom at this site, so a larger passivant may have less room than one that was there as the insulator grew.", "HSE06": 2.28, "HISS": 2.53, "r²SCAN": 2.36}], "agreement": {"margin": 0.05, "all methods": {"on_each_member's_sign": {"agree": 7, "disagree": 0}, "on_each_pair's_order": {"agree": 21, "disagree": 0}}, "HISS against HSE06": {"on_each_member's_sign": {"agree": 7, "disagree": 0}, "on_each_pair's_order": {"agree": 21, "disagree": 0}, "mean_difference": 0.237, "mean_absolute_difference_as_percent_of_the_mean_size": 6.4, "mean_absolute_difference_in_changes_between_members_as_percent_of_their_mean_size": 0.9}, "r²SCAN against HSE06": {"on_each_member's_sign": {"agree": 7, "disagree": 0}, "on_each_pair's_order": {"agree": 21, "disagree": 0}, "mean_difference": 0.0929, "mean_absolute_difference_as_percent_of_the_mean_size": 2.6, "mean_absolute_difference_in_changes_between_members_as_percent_of_their_mean_size": 7.3}}}, {"quantity": "the level 0/−2 with the passivant, in eV over the valence edge of Si₀.₅Ge₀.₅", "methods_and_checks": ["Plane-wave PAW DFT, with waves that fade out about a cutoff of 510 eV and end at 561, the one k-point (¼, ¼, ¼) and 0.01 eV of Gaussian smearing. The meta-GGA r²SCAN and the screened hybrid HSE06 each relaxed all the atoms, at a fixed lattice. The learned potential PET-MAD proposed the forms. Each defect is in its lowest held charge, and a group such as OH is whole unless a note says otherwise. A layer's band edges are calculated apart, in the same functional on a k-mesh, and lined up by the potential at its inner atoms. They are the bulk material's, and lack a thin layer's confinement, though a monolayer's are those of the lone sheet. A crystal's have r²SCAN's shift from spin–orbit coupling, which nothing else has, and a glass's lie in the tails of its bands. Against 10 measured activation energies of H₂'s reaction with dangling bonds and of the H's loss, with zero-point terms, HSE06 was 0.35 eV off on average (16% of their size). That missed our marks, but beat predicting no change between like cases. The others' mean misses were: HISS 0.36 eV (17%), r²SCAN 0.39 eV (18%). At the Si and Ge of a channel, its barriers counted from H₂ in the gas were on average 0.33 eV too low (21%), and its energies to free an H atom 0.48 eV too high (18%). Some of the measured barriers count from H₂ dissolved in the oxide, which could move that first error by 0.1 eV (6%) either way. Those are all in Si, SiGe, SiC or SiO₂, and no other material's, passivant's or step's energy was checked. r²SCAN's anharmonic X–H stretches were on average 2.6% from 12 measured ones, some of them on free surfaces. That failed our check, as it did no better between like cases than predicting no change. Against 10 measured levels of dangling bonds at Si and SiC under SiO₂, HSE06 was 0.58 eV off on average (28% of the gap). That failed our check, as it did no better between like cases than predicting no change. On Si its +1/0 levels were on average 0.31 eV too low (28%), and its 0/−1 levels 0.13 eV too high (12%). On SiC those of a C adatom over a second-layer C, which may not be the measured centre, were 2.01 eV too high (62%). Against 46 measured levels of main-group defects in bulk crystals, placed in the middle of such stacks' channels, HSE06 gave a value for 43, and was 0.13 eV off on average (7% of the gap). That missed our marks, but beat predicting no change between like cases. Against 24 measured levels of transition metals placed likewise, HSE06 was 0.18 eV off on average (13% of the gap). That passed our check. Against 9 measured levels in insulators, which are less surely assigned, HSE06 gave a value for 7, and was 0.54 eV off on average (8% of the insulator's calculated gap), mostly too low. That missed our marks, but beat predicting no change between like cases. Against 36 measured valence offsets at insulators, HSE06 was 0.73 eV off on average (36% of their size), mostly too low. That missed our marks, but beat predicting no change between like cases. HSE06's isotropic hyperfine couplings were a median of 22% from 9 measured ones. That missed our marks, but beat predicting no change between like cases. For SiO₂ on relaxed Si₀.₅Ge₀.₅(001), the HSE06 barrier for electrons from Si₀.₅Ge₀.₅ into amorphous SiO₂, as a mean over its interfaces, is 0.82 eV (27%) under one laboratory's measurement. "], "members": [{"member": "F", "note": "The stack was built round an H atom at this site, so a larger passivant may have less room than one that was there as the insulator grew. In HSE06's charge −1 the passivant has left the defect's own atoms, and bonds to Si97. In HSE06's charge −2 the passivant has left the defect's own atoms, and bonds to Si97. With the passivant: In HSE06's charge −1 and −2 every held start rebonded, so that the defect left the site at which it was made, or spread into the glass. A level to a charge that stayed includes that rearrangement, which needn't be undone when the carrier returns.", "HSE06": 1.36, "HISS": 1.68, "TASK": 1.32, "r²SCAN": 1.06}, {"member": "N in place of the Ge", "HSE06": 1.05, "HISS": 1.26, "TASK": 0.86, "r²SCAN": 0.76}], "agreement": {"margin": 0.05, "HISS against HSE06": {"on_each_member's_sign": {"agree": 2, "disagree": 0}, "on_each_pair's_order": {"agree": 1, "disagree": 0}, "mean_difference": 0.265, "mean_absolute_difference_as_percent_of_the_mean_size": 22.0, "mean_absolute_difference_in_changes_between_members_as_percent_of_their_mean_size": 35.5}, "TASK against HSE06": {"on_each_member's_sign": {"agree": 2, "disagree": 0}, "on_each_pair's_order": {"agree": 1, "disagree": 0}, "mean_difference": -0.115, "mean_absolute_difference_as_percent_of_the_mean_size": 9.5, "mean_absolute_difference_in_changes_between_members_as_percent_of_their_mean_size": 48.4}, "r²SCAN against HSE06": {"on_each_member's_sign": {"agree": 2, "disagree": 0}, "on_each_pair's_order": {"agree": 1, "disagree": 0}, "mean_difference": -0.295, "mean_absolute_difference_as_percent_of_the_mean_size": 24.5, "mean_absolute_difference_in_changes_between_members_as_percent_of_their_mean_size": 3.2}}}, {"quantity": "the level −1/−2 with the passivant, in eV over the valence edge of Si₀.₅Ge₀.₅", "methods_and_checks": ["Plane-wave PAW DFT, with waves that fade out about a cutoff of 510 eV and end at 561, the one k-point (¼, ¼, ¼) and 0.01 eV of Gaussian smearing. The meta-GGA r²SCAN and the screened hybrid HSE06 each relaxed all the atoms, at a fixed lattice. The learned potential PET-MAD proposed the forms. Each defect is in its lowest held charge, and a group such as OH is whole unless a note says otherwise. A layer's band edges are calculated apart, in the same functional on a k-mesh, and lined up by the potential at its inner atoms. They are the bulk material's, and lack a thin layer's confinement, though a monolayer's are those of the lone sheet. A crystal's have r²SCAN's shift from spin–orbit coupling, which nothing else has, and a glass's lie in the tails of its bands. Against 10 measured activation energies of H₂'s reaction with dangling bonds and of the H's loss, with zero-point terms, HSE06 was 0.35 eV off on average (16% of their size). That missed our marks, but beat predicting no change between like cases. The others' mean misses were: HISS 0.36 eV (17%), r²SCAN 0.39 eV (18%). At the Si and Ge of a channel, its barriers counted from H₂ in the gas were on average 0.33 eV too low (21%), and its energies to free an H atom 0.48 eV too high (18%). Some of the measured barriers count from H₂ dissolved in the oxide, which could move that first error by 0.1 eV (6%) either way. Those are all in Si, SiGe, SiC or SiO₂, and no other material's, passivant's or step's energy was checked. r²SCAN's anharmonic X–H stretches were on average 2.6% from 12 measured ones, some of them on free surfaces. That failed our check, as it did no better between like cases than predicting no change. Against 10 measured levels of dangling bonds at Si and SiC under SiO₂, HSE06 was 0.58 eV off on average (28% of the gap). That failed our check, as it did no better between like cases than predicting no change. On Si its +1/0 levels were on average 0.31 eV too low (28%), and its 0/−1 levels 0.13 eV too high (12%). On SiC those of a C adatom over a second-layer C, which may not be the measured centre, were 2.01 eV too high (62%). Against 46 measured levels of main-group defects in bulk crystals, placed in the middle of such stacks' channels, HSE06 gave a value for 43, and was 0.13 eV off on average (7% of the gap). That missed our marks, but beat predicting no change between like cases. Against 24 measured levels of transition metals placed likewise, HSE06 was 0.18 eV off on average (13% of the gap). That passed our check. Against 9 measured levels in insulators, which are less surely assigned, HSE06 gave a value for 7, and was 0.54 eV off on average (8% of the insulator's calculated gap), mostly too low. That missed our marks, but beat predicting no change between like cases. Against 36 measured valence offsets at insulators, HSE06 was 0.73 eV off on average (36% of their size), mostly too low. That missed our marks, but beat predicting no change between like cases. HSE06's isotropic hyperfine couplings were a median of 22% from 9 measured ones. That missed our marks, but beat predicting no change between like cases. For SiO₂ on relaxed Si₀.₅Ge₀.₅(001), the HSE06 barrier for electrons from Si₀.₅Ge₀.₅ into amorphous SiO₂, as a mean over its interfaces, is 0.82 eV (27%) under one laboratory's measurement. "], "members": [{"member": "F", "note": "In HSE06 these two charges are never the lowest together. The stack was built round an H atom at this site, so a larger passivant may have less room than one that was there as the insulator grew. In HSE06's charge −1 the passivant has left the defect's own atoms, and bonds to Si97. In HSE06's charge −2 the passivant has left the defect's own atoms, and bonds to Si97. With the passivant: In HSE06's charge −1 and −2 every held start rebonded, so that the defect left the site at which it was made, or spread into the glass. A level to a charge that stayed includes that rearrangement, which needn't be undone when the carrier returns.", "HSE06": 1.17, "HISS": 1.53, "TASK": 1.16, "r²SCAN": 0.9}, {"member": "N in place of the Ge", "note": "In HSE06 these two charges are never the lowest together.", "HSE06": 1.01, "HISS": 1.25, "TASK": 0.89, "r²SCAN": 0.75}], "agreement": {"margin": 0.05, "HISS against HSE06": {"on_each_member's_sign": {"agree": 2, "disagree": 0}, "on_each_pair's_order": {"agree": 1, "disagree": 0}, "mean_difference": 0.3, "mean_absolute_difference_as_percent_of_the_mean_size": 27.5, "mean_absolute_difference_in_changes_between_members_as_percent_of_their_mean_size": 75.0}, "TASK against HSE06": {"on_each_member's_sign": {"agree": 2, "disagree": 0}, "on_each_pair's_order": {"agree": 1, "disagree": 0}, "mean_difference": -0.065, "mean_absolute_difference_as_percent_of_the_mean_size": 6.0, "mean_absolute_difference_in_changes_between_members_as_percent_of_their_mean_size": 68.8}, "r²SCAN against HSE06": {"on_each_member's_sign": {"agree": 2, "disagree": 0}, "on_each_pair's_order": {"agree": 1, "disagree": 0}, "mean_difference": -0.265, "mean_absolute_difference_as_percent_of_the_mean_size": 24.3, "mean_absolute_difference_in_changes_between_members_as_percent_of_their_mean_size": 6.2}}}, {"quantity": "the level +2/+1 with the passivant, in eV over the valence edge of Si₀.₅Ge₀.₅", "methods_and_checks": ["Plane-wave PAW DFT, with waves that fade out about a cutoff of 510 eV and end at 561, the one k-point (¼, ¼, ¼) and 0.01 eV of Gaussian smearing. The meta-GGA r²SCAN and the screened hybrid HSE06 each relaxed all the atoms, at a fixed lattice. The learned potential PET-MAD proposed the forms. Each defect is in its lowest held charge, and a group such as OH is whole unless a note says otherwise. A layer's band edges are calculated apart, in the same functional on a k-mesh, and lined up by the potential at its inner atoms. They are the bulk material's, and lack a thin layer's confinement, though a monolayer's are those of the lone sheet. A crystal's have r²SCAN's shift from spin–orbit coupling, which nothing else has, and a glass's lie in the tails of its bands. Against 10 measured activation energies of H₂'s reaction with dangling bonds and of the H's loss, with zero-point terms, HSE06 was 0.35 eV off on average (16% of their size). That missed our marks, but beat predicting no change between like cases. The others' mean misses were: HISS 0.36 eV (17%), r²SCAN 0.39 eV (18%). At the Si and Ge of a channel, its barriers counted from H₂ in the gas were on average 0.33 eV too low (21%), and its energies to free an H atom 0.48 eV too high (18%). Some of the measured barriers count from H₂ dissolved in the oxide, which could move that first error by 0.1 eV (6%) either way. Those are all in Si, SiGe, SiC or SiO₂, and no other material's, passivant's or step's energy was checked. r²SCAN's anharmonic X–H stretches were on average 2.6% from 12 measured ones, some of them on free surfaces. That failed our check, as it did no better between like cases than predicting no change. Against 10 measured levels of dangling bonds at Si and SiC under SiO₂, HSE06 was 0.58 eV off on average (28% of the gap). That failed our check, as it did no better between like cases than predicting no change. On Si its +1/0 levels were on average 0.31 eV too low (28%), and its 0/−1 levels 0.13 eV too high (12%). On SiC those of a C adatom over a second-layer C, which may not be the measured centre, were 2.01 eV too high (62%). Against 46 measured levels of main-group defects in bulk crystals, placed in the middle of such stacks' channels, HSE06 gave a value for 43, and was 0.13 eV off on average (7% of the gap). That missed our marks, but beat predicting no change between like cases. Against 24 measured levels of transition metals placed likewise, HSE06 was 0.18 eV off on average (13% of the gap). That passed our check. Against 9 measured levels in insulators, which are less surely assigned, HSE06 gave a value for 7, and was 0.54 eV off on average (8% of the insulator's calculated gap), mostly too low. That missed our marks, but beat predicting no change between like cases. Against 36 measured valence offsets at insulators, HSE06 was 0.73 eV off on average (36% of their size), mostly too low. That missed our marks, but beat predicting no change between like cases. HSE06's isotropic hyperfine couplings were a median of 22% from 9 measured ones. That missed our marks, but beat predicting no change between like cases. For SiO₂ on relaxed Si₀.₅Ge₀.₅(001), the HSE06 barrier for electrons from Si₀.₅Ge₀.₅ into amorphous SiO₂, as a mean over its interfaces, is 0.82 eV (27%) under one laboratory's measurement. "], "members": [{"member": "NH₂", "note": "The stack was built round an H atom at this site, so a larger passivant may have less room than one that was there as the insulator grew. In HSE06 the passivant isn't only a cap, as it also bonds to other atoms: in charge +2 and +1, Si97. Such a charge's energies aren't those of one bond. With the passivant: In HSE06's charge +2 and +1 the defect's rebonding has left Ge100 short of a bond, about 6 Å away and 1.3 Å into the Si₀.₅Ge₀.₅ from interface 1, relaxed Si₀.₅Ge₀.₅(001) under SiO₂. In charge +1 an unpaired electron is centred there. A carrier on such an atom counts as staying at the defect, but the place given and the model of the images don't follow it there. "}, {"member": "OH", "note": "In HSE06 these two charges are never the lowest together. The stack was built round an H atom at this site, so a larger passivant may have less room than one that was there as the insulator grew. In HSE06 the passivant isn't only a cap, as it also bonds to other atoms: in charge +2 and +1, Si97. Such a charge's energies aren't those of one bond. With the passivant: In r²SCAN the search found a lower electronic state for charge +2, whose energy is given without a relaxation of its own. With the passivant: In HSE06's charge +2 and +1 the defect's rebonding has left Ge100 short of a bond, about 5 Å away and 1.3 Å into the Si₀.₅Ge₀.₅ from interface 1, relaxed Si₀.₅Ge₀.₅(001) under SiO₂. In charge +1 an unpaired electron is centred there. A carrier on such an atom counts as staying at the defect, but the place given and the model of the images don't follow it there. "}]}, {"quantity": "the level +1/0 with the passivant, in eV over the valence edge of Si₀.₅Ge₀.₅", "methods_and_checks": ["Plane-wave PAW DFT, with waves that fade out about a cutoff of 510 eV and end at 561, the one k-point (¼, ¼, ¼) and 0.01 eV of Gaussian smearing. The meta-GGA r²SCAN and the screened hybrid HSE06 each relaxed all the atoms, at a fixed lattice. The learned potential PET-MAD proposed the forms. Each defect is in its lowest held charge, and a group such as OH is whole unless a note says otherwise. A layer's band edges are calculated apart, in the same functional on a k-mesh, and lined up by the potential at its inner atoms. They are the bulk material's, and lack a thin layer's confinement, though a monolayer's are those of the lone sheet. A crystal's have r²SCAN's shift from spin–orbit coupling, which nothing else has, and a glass's lie in the tails of its bands. Against 10 measured activation energies of H₂'s reaction with dangling bonds and of the H's loss, with zero-point terms, HSE06 was 0.35 eV off on average (16% of their size). That missed our marks, but beat predicting no change between like cases. The others' mean misses were: HISS 0.36 eV (17%), r²SCAN 0.39 eV (18%). At the Si and Ge of a channel, its barriers counted from H₂ in the gas were on average 0.33 eV too low (21%), and its energies to free an H atom 0.48 eV too high (18%). Some of the measured barriers count from H₂ dissolved in the oxide, which could move that first error by 0.1 eV (6%) either way. Those are all in Si, SiGe, SiC or SiO₂, and no other material's, passivant's or step's energy was checked. r²SCAN's anharmonic X–H stretches were on average 2.6% from 12 measured ones, some of them on free surfaces. That failed our check, as it did no better between like cases than predicting no change. Against 10 measured levels of dangling bonds at Si and SiC under SiO₂, HSE06 was 0.58 eV off on average (28% of the gap). That failed our check, as it did no better between like cases than predicting no change. On Si its +1/0 levels were on average 0.31 eV too low (28%), and its 0/−1 levels 0.13 eV too high (12%). On SiC those of a C adatom over a second-layer C, which may not be the measured centre, were 2.01 eV too high (62%). Against 46 measured levels of main-group defects in bulk crystals, placed in the middle of such stacks' channels, HSE06 gave a value for 43, and was 0.13 eV off on average (7% of the gap). That missed our marks, but beat predicting no change between like cases. Against 24 measured levels of transition metals placed likewise, HSE06 was 0.18 eV off on average (13% of the gap). That passed our check. Against 9 measured levels in insulators, which are less surely assigned, HSE06 gave a value for 7, and was 0.54 eV off on average (8% of the insulator's calculated gap), mostly too low. That missed our marks, but beat predicting no change between like cases. Against 36 measured valence offsets at insulators, HSE06 was 0.73 eV off on average (36% of their size), mostly too low. That missed our marks, but beat predicting no change between like cases. HSE06's isotropic hyperfine couplings were a median of 22% from 9 measured ones. That missed our marks, but beat predicting no change between like cases. For SiO₂ on relaxed Si₀.₅Ge₀.₅(001), the HSE06 barrier for electrons from Si₀.₅Ge₀.₅ into amorphous SiO₂, as a mean over its interfaces, is 0.82 eV (27%) under one laboratory's measurement. "], "members": [{"member": "NH₂", "note": "The stack was built round an H atom at this site, so a larger passivant may have less room than one that was there as the insulator grew. In HSE06 the passivant isn't only a cap, as it also bonds to other atoms: in charge +2 and +1, Si97. Such a charge's energies aren't those of one bond. With the passivant: In HSE06's charge +2 and +1 the defect's rebonding has left Ge100 short of a bond, about 6 Å away and 1.3 Å into the Si₀.₅Ge₀.₅ from interface 1, relaxed Si₀.₅Ge₀.₅(001) under SiO₂. In charge +1 an unpaired electron is centred there. A carrier on such an atom counts as staying at the defect, but the place given and the model of the images don't follow it there. ", "HSE06": -0.09, "HISS": 0.08, "TASK": -0.54, "r²SCAN": -0.26}, {"member": "O", "note": "The stack was built round an H atom at this site, so a larger passivant may have less room than one that was there as the insulator grew. In HSE06 the passivant isn't only a cap, as it also bonds to other atoms: in charge +1, 0 and −1, Si97. Such a charge's energies aren't those of one bond. With the passivant: In HSE06's charge +1, 0 and −1 the defect's rebonding has left Ge100 short of a bond, about 6 Å away and 1.3 Å into the Si₀.₅Ge₀.₅ from interface 1, relaxed Si₀.₅Ge₀.₅(001) under SiO₂. In charge 0 an unpaired electron is centred there. A carrier on such an atom counts as staying at the defect, but the place given and the model of the images don't follow it there. ", "HSE06": 0.05, "HISS": 0.15}, {"member": "OH", "note": "In HSE06 these two charges are never the lowest together. The stack was built round an H atom at this site, so a larger passivant may have less room than one that was there as the insulator grew. In HSE06 the passivant isn't only a cap, as it also bonds to other atoms: in charge +2 and +1, Si97. Such a charge's energies aren't those of one bond. With the passivant: In r²SCAN the search found a lower electronic state for charge +2, whose energy is given without a relaxation of its own. With the passivant: In HSE06's charge +2 and +1 the defect's rebonding has left Ge100 short of a bond, about 5 Å away and 1.3 Å into the Si₀.₅Ge₀.₅ from interface 1, relaxed Si₀.₅Ge₀.₅(001) under SiO₂. In charge +1 an unpaired electron is centred there. A carrier on such an atom counts as staying at the defect, but the place given and the model of the images don't follow it there. ", "HSE06": -0.55, "HISS": -0.36, "TASK": -1.0, "r²SCAN": -0.69}, {"member": "Sb in place of the Ge", "HSE06": -1.57, "HISS": -1.36, "TASK": -1.97, "r²SCAN": -1.71}]}]}